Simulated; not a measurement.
{"material": "TiN(001) on Ti-ended Ti₂GaC(0001) (211 MAX structure)", "family": "metal films on conducting carbides and nitrides", "design": {"metal": "TiN(001)", "substrate": "Ti2GaC(0001):Ti"}, "interface": "TiN(001) on Ti-ended Ti₂GaC(0001) (211 MAX structure)", "metal_structure": "rock salt", "model": "A clean film on a clean face, at 0 K. It is strained to a common cell with at least six of its atoms to a layer, and never to a smaller one or a multiple of that, even where the two lattices match, so it usually meets the face at many different sites. The work of adhesion is the work to part them, or twice the metal's surface energy if that is less. The contact angle follows from it by the Young–Dupré equation.", "method": "r²SCAN+rVV10 with PAW at 450 eV, in the DFT code. The learned potential PET-MAD searched for the face's reconstruction and the film's placing, and DFT relaxed the lowest that it found, with the ceramic's lower half held and the film's outer layers rigid. There is no dipole correction. Each material's crystal and surface energy, and an insulator's band edges, were calculated once beforehand, and aren't among this design's timed runs.", "check_against_measurements": {"summary": "The work of adhesion was compared with published wetting, mostly read at second hand (Samsonov 1980, Xiao 1996, Nicholas 1998, Frage 2002, and others). Nearly all is of liquid drops, whose works were divided by 0.78, the median ratio of the liquids' measured tensions to the calculated surface energies. Only six pairs on these crystals were scored, too few for a verdict. Changes between Ag, Cu, Co and Ni on TiN were 0.89 J/m² off, against 1.68 for predicting none. The one change of substrate was 2.7 J/m² off, against a single doubtful angle for Co on ZrN, so the least change is supported only for a change of metal. On TiN and TiC, Ag, Cu, Co and Sn came out 0.5 to 1.2 J/m² too high. Pairs that reacted in the laboratory or were disputed were left out, though some are allowed here, such as Co on TiC. The angle was not scored, and the height is unchecked. Those six are all on the rock salt structure. Two that were found later, Cu on Mo₂C and Ag on Ti₂SnC, were missed by 0.1 and 0.2 J/m². The second was calculated to wet fully, so its value is just twice silver's surface energy. The other structures are unchecked, as are films of Sb, Bi and compounds.", "properties": {"work of adhesion": {"bar": "missed, with an error in a change of 1.30 J/m² where at most 0.45 was allowed, on 4 independent changes where 8 were needed", "least_change_taken_as_resolved": "1.5 J/m²"}}}, "warnings": ["This face's ending names its highest atoms, or an ionic crystal's highest cation, which needn't make up its whole outer plane.", "The film is perfectly ordered, and none of its elements is let gather at a face. Its contact angle is only formal."], "caution": "Some of these results are doubtful; see the notes after them.", "work_of_adhesion_J_per_m2": 2.95, "work_to_part_J_per_m2": 2.95, "work_to_part_before_sides_relax_J_per_m2": 4.0, "work_to_part_by_PET_MAD_J_per_m2": 2.41, "given_back_as_sides_relax_J_per_m2": {"film": 0.84, "ceramic": 0.2}, "contact_angle_degrees": 49, "metal_surface_energy_J_per_m2": 1.78, "ceramic_surface_energy_mean_of_both_faces_J_per_m2": 2.48, "first_layer_above_highest_ceramic_atom_angstrom": 2.11, "first_layer_to_nearest_ceramic_atom": {"N–Ti": {"least_angstrom": 2.11, "mean_angstrom": 2.33, "film_atoms": 11, "film_atoms_near_the_least": 8, "near_means_within_angstrom": 0.35}, "N–C": {"least_angstrom": 3.02, "mean_angstrom": 3.46, "film_atoms": 11, "film_atoms_near_the_least": 5, "near_means_within_angstrom": 0.35}, "N–Ga": {"least_angstrom": 6.11, "mean_angstrom": 6.65, "film_atoms": 11, "film_atoms_near_the_least": 2, "near_means_within_angstrom": 0.35}, "Ti–Ti": {"least_angstrom": 2.58, "mean_angstrom": 2.71, "film_atoms": 11, "film_atoms_near_the_least": 11, "near_means_within_angstrom": 0.35}, "Ti–C": {"least_angstrom": 3.53, "mean_angstrom": 3.72, "film_atoms": 11, "film_atoms_near_the_least": 10, "near_means_within_angstrom": 0.35}, "Ti–Ga": {"least_angstrom": 6.89, "mean_angstrom": 6.97, "film_atoms": 11, "film_atoms_near_the_least": 11, "near_means_within_angstrom": 0.35}}, "in_the_top_angstrom_of_a_cell_of_the_bare_face": "1 Ti", "area_angstrom2": 97.4, "film_principal_strains": [0.0246, -0.032], "angle_as_laid_between_film_shortest_in_plane_bond_and_face_shortest_repeat_degrees": 3.2, "k_mesh": [3, 3, 1], "crystals": ["Ti₂GaC is indexed in P63/mmc, with a = 3.061 Å, c = 13.313 Å, as DFT relaxed it. It started from the Materials Project's entry mp-12537, which PET-MAD relaxed first."], "structure_relaxed_by_PET_MAD": {"cell_angstrom": [[-4.592, 7.953, 0.0], [-7.653, -7.953, 0.0], [0.0, 0.0, 30.798]], "elements": ["Ti", "Ti", "Ti", "Ti", "Ti", "Ti", "Ti", "Ti", "Ti", "Ti", "Ti", "Ti", "C", "C", "C", "C", "C", "C", "C", "C", "C", "C", "C", "C", "Ti", "Ti", "Ti", "Ti", "Ti", "Ti", "Ti", "Ti", "Ti", "Ti", "Ti", "Ti", "Ga", "Ga", "Ga", "Ga", "Ga", "Ga", "Ga", "Ga", "Ga", "Ga", "Ga", "Ga", "Ti", "Ti", "Ti", "Ti", "Ti", "Ti", "Ti", "Ti", "Ti", "Ti", "Ti", "Ti", "C", "C", "C", "C", "C", "C", "C", "C", "C", "C", "C", "C", "Ti", "Ti", "Ti", "Ti", "Ti", "Ti", "Ti", "Ti", "Ti", "Ti", "Ti", "Ti", "Ga", "Ga", "Ga", "Ga", "Ga", "Ga", "Ga", "Ga", "Ga", "Ga", "Ga", "Ga", "Ti", "Ti", "Ti", "Ti", "Ti", "Ti", "Ti", "Ti", "Ti", "Ti", "Ti", "N", "N", "N", "N", "N", "N", "N", "N", "N", "N", "N", "Ti", "Ti", "Ti", "Ti", "Ti", "Ti", "Ti", "Ti", "Ti", "Ti", "Ti", "N", "N", "N", "N", "N", "N", "N", "N", "N", "N", "N", "Ti", "Ti", "Ti", "Ti", "Ti", "Ti", "Ti", "Ti", "Ti", "Ti", "Ti", "N", "N", "N", "N", "N", "N", "N", "N", "N", "N", "N", "Ti", "Ti", "Ti", "Ti", "Ti", "Ti", "Ti", "Ti", "Ti", "Ti", "Ti", "N", "N", "N", "N", "N", "N", "N", "N", "N", "N", "N"], "positions_angstrom": [[-7.709, -1.022, 16.598], [-6.042, 1.78, 16.707], [-4.621, 4.582, 16.608], [-6.074, -3.735, 16.52], [-4.735, -0.924, 16.694], [-3.039, 1.913, 16.658], [-9.01, -3.605, 16.43], [-9.057, 1.758, 16.714], [-7.707, 4.406, 16.617], [-1.71, -0.772, 16.694], [-7.591, -6.159, 16.558], [-10.847, -0.906, 16.61], [-9.203, -0.041, 15.516], [-7.615, 2.643, 15.475], [-6.176, 5.366, 15.49], [-7.606, -2.7, 15.337], [-6.162, -0.019, 15.497], [-4.591, 2.722, 15.5], [-3.044, 5.308, 15.452], [-6.066, -5.379, 15.362], [-4.601, -2.666, 15.424], [-3.142, 0.06, 15.516], [-1.5, 2.638, 15.376], [-0.063, 0.001, 15.465], [-9.203, -1.76, 14.288], [-7.66, 0.866, 14.37], [-6.126, 3.558, 14.35], [-7.616, -4.461, 14.179], [-6.11, -1.764, 14.285], [-4.626, 0.913, 14.368], [-3.088, 3.56, 14.301], [-10.696, 0.827, 14.314], [-4.546, -4.453, 14.271], [-3.093, -1.731, 14.343], [-1.569, 0.875, 14.312], [-4.628, 6.2, 14.329], [-7.654, -0.854, 12.121], [-6.137, 1.77, 12.145], [-4.612, 4.436, 12.126], [-6.054, -3.51, 12.094], [-4.582, -0.843, 12.127], [-3.098, 1.763, 12.129], [-9.23, -3.514, 12.098], [-9.17, 1.728, 12.125], [-7.633, 4.444, 12.125], [-1.553, -0.889, 12.126], [-7.654, -6.284, 12.105], [-10.728, -0.889, 12.116], [-9.184, -1.767, 9.931], [-7.653, 0.884, 9.931], [-6.122, 3.535, 9.931], [-7.653, -4.418, 9.931], [-6.122, -1.767, 9.931], [-4.592, 0.884, 9.931], [-3.061, 3.535, 9.931], [-10.714, 0.884, 9.931], [-4.592, -4.418, 9.931], [-3.061, -1.767, 9.931], [-1.531, 0.884, 9.931], [-4.592, 6.186, 9.931], [-9.183, 0.0, 8.8], [-7.653, 2.651, 8.8], [-6.122, 5.302, 8.8], [-7.653, -2.651, 8.8], [-6.122, 0.0, 8.8], [-4.592, 2.651, 8.8], [-10.714, -2.651, 8.8], [-6.122, -5.302, 8.8], [-4.592, -2.651, 8.8], [-3.061, 0.0, 8.8], [-9.183, -5.302, 8.8], [-7.653, -7.953, 8.8], [-7.652, -0.883, 7.637], [-6.122, 1.768, 7.637], [-4.591, 4.419, 7.637], [-6.122, -3.534, 7.637], [-4.591, -0.883, 7.637], [-3.061, 1.768, 7.637], [-9.183, -3.534, 7.637], [-9.183, 1.768, 7.637], [-7.652, 4.419, 7.637], [-1.53, -0.883, 7.637], [-7.652, -6.185, 7.637], [-10.714, -0.883, 7.637], [-9.184, -1.767, 5.5], [-7.654, 0.884, 5.5], [-6.123, 3.535, 5.5], [-7.654, -4.418, 5.5], [-6.123, -1.767, 5.5], [-4.593, 0.884, 5.5], [-3.062, 3.535, 5.5], [-10.715, 0.884, 5.5], [-4.593, -4.418, 5.5], [-3.062, -1.767, 5.5], [-1.532, 0.884, 5.5], [-4.593, 6.186, 5.5], [-12.664, -1.493, 19.037], [-7.924, 5.861, 19.024], [-7.553, 2.904, 19.021], [-10.532, 2.274, 18.967], [-13.39, 1.34, 19.015], [-16.25, 0.688, 19.015], [-10.956, 5.147, 18.972], [-13.887, 4.32, 19.046], [-12.233, -4.459, 19.048], [-11.479, 8.014, 19.017], [-9.75, -0.604, 19.045], [-13.924, -3.273, 18.712], [-9.234, 3.736, 17.999], [-8.734, 1.169, 18.916], [-11.57, 0.387, 18.716], [-14.427, -0.413, 18.906], [-9.709, 6.858, 18.88], [-12.198, 3.47, 17.938], [-15.071, 2.449, 18.864], [-5.795, 1.817, 18.904], [-12.644, 6.23, 18.832], [-10.976, -2.56, 18.685], [-11.013, -2.532, 21.042], [-13.948, -3.268, 21.024], [-5.75, 1.814, 21.059], [-8.681, 1.141, 21.045], [-11.573, 0.389, 21.019], [-14.476, -0.378, 21.069], [-9.231, 3.994, 21.164], [-12.121, 3.272, 21.154], [-15.042, 2.525, 21.039], [-9.756, 6.849, 21.036], [-12.678, 6.15, 21.019], [-12.742, -1.45, 21.076], [-8.012, 5.792, 21.079], [-7.483, 2.907, 21.075], [-10.408, 2.189, 21.066], [-13.317, 1.437, 21.073], [-16.235, 0.717, 21.064], [-10.946, 5.082, 21.049], [-13.864, 4.339, 21.037], [-12.196, -4.345, 21.069], [-11.511, 7.966, 21.058], [-9.829, -0.704, 21.063], [-12.756, -1.438, 23.185], [-8.026, 5.792, 23.185], [-7.469, 2.9, 23.185], [-10.391, 2.177, 23.185], [-13.313, 1.454, 23.185], [-16.235, 0.731, 23.185], [-10.948, 5.069, 23.185], [-13.87, 4.346, 23.185], [-12.2, -4.33, 23.185], [-11.504, 7.961, 23.185], [-9.834, -0.715, 23.185], [-13.939, -3.246, 23.185], [-9.208, 3.984, 23.185], [-8.652, 1.092, 23.185], [-11.574, 0.369, 23.185], [-14.496, -0.354, 23.185], [-9.765, 6.876, 23.185], [-12.13, 3.262, 23.185], [-15.052, 2.538, 23.185], [-5.73, 1.815, 23.185], [-12.687, 6.154, 23.185], [-11.017, -2.523, 23.185], [-11.017, -2.523, 25.298], [-13.939, -3.246, 25.298], [-5.73, 1.815, 25.298], [-8.652, 1.092, 25.298], [-11.574, 0.369, 25.298], [-14.496, -0.354, 25.298], [-9.208, 3.984, 25.298], [-12.13, 3.262, 25.298], [-15.052, 2.538, 25.298], [-9.765, 6.876, 25.298], [-12.687, 6.154, 25.298], [-12.756, -1.438, 25.298], [-8.026, 5.792, 25.298], [-7.469, 2.9, 25.298], [-10.391, 2.177, 25.298], [-13.313, 1.454, 25.298], [-16.235, 0.731, 25.298], [-10.948, 5.069, 25.298], [-13.87, 4.346, 25.298], [-12.2, -4.33, 25.298], [-11.504, 7.961, 25.298], [-9.834, -0.715, 25.298]]}, "structure_relaxed_by_DFT": {"cell_angstrom": [[-4.592, 7.953, 0.0], [-7.653, -7.953, 0.0], [0.0, 0.0, 30.798]], "elements": ["Ti", "Ti", "Ti", "Ti", "Ti", "Ti", "Ti", "Ti", "Ti", "Ti", "Ti", "Ti", "C", "C", "C", "C", "C", "C", "C", "C", "C", "C", "C", "C", "Ti", "Ti", "Ti", "Ti", "Ti", "Ti", "Ti", "Ti", "Ti", "Ti", "Ti", "Ti", "Ga", "Ga", "Ga", "Ga", "Ga", "Ga", "Ga", "Ga", "Ga", "Ga", "Ga", "Ga", "Ti", "Ti", "Ti", "Ti", "Ti", "Ti", "Ti", "Ti", "Ti", "Ti", "Ti", "Ti", "C", "C", "C", "C", "C", "C", "C", "C", "C", "C", "C", "C", "Ti", "Ti", "Ti", "Ti", "Ti", "Ti", "Ti", "Ti", "Ti", "Ti", "Ti", "Ti", "Ga", "Ga", "Ga", "Ga", "Ga", "Ga", "Ga", "Ga", "Ga", "Ga", "Ga", "Ga", "Ti", "Ti", "Ti", "Ti", "Ti", "Ti", "Ti", "Ti", "Ti", "Ti", "Ti", "N", "N", "N", "N", "N", "N", "N", "N", "N", "N", "N", "Ti", "Ti", "Ti", "Ti", "Ti", "Ti", "Ti", "Ti", "Ti", "Ti", "Ti", "N", "N", "N", "N", "N", "N", "N", "N", "N", "N", "N", "Ti", "Ti", "Ti", "Ti", "Ti", "Ti", "Ti", "Ti", "Ti", "Ti", "Ti", "N", "N", "N", "N", "N", "N", "N", "N", "N", "N", "N", "Ti", "Ti", "Ti", "Ti", "Ti", "Ti", "Ti", "Ti", "Ti", "Ti", "Ti", "N", "N", "N", "N", "N", "N", "N", "N", "N", "N", "N"], "positions_angstrom": [[-7.689, -1.02, 16.603], [-6.025, 1.751, 16.708], [-4.599, 4.583, 16.611], [-6.058, -3.726, 16.536], [-4.704, -0.911, 16.683], [-3.037, 1.865, 16.64], [-8.983, -3.63, 16.45], [-9.043, 1.731, 16.71], [-7.707, 4.422, 16.619], [-1.702, -0.783, 16.682], [-7.594, -6.17, 16.555], [-10.85, -0.925, 16.618], [-9.192, -0.051, 15.501], [-7.607, 2.64, 15.482], [-6.164, 5.35, 15.468], [-7.602, -2.7, 15.34], [-6.141, -0.026, 15.468], [-4.582, 2.706, 15.486], [-3.036, 5.296, 15.44], [-6.061, -5.381, 15.372], [-4.593, -2.669, 15.41], [-3.118, 0.041, 15.468], [-1.496, 2.631, 15.37], [-0.045, -0.003, 15.44], [-9.197, -1.767, 14.29], [-7.646, 0.859, 14.36], [-6.117, 3.544, 14.351], [-7.607, -4.465, 14.186], [-6.099, -1.783, 14.286], [-4.615, 0.904, 14.34], [-3.075, 3.549, 14.3], [-10.681, 0.827, 14.312], [-4.538, -4.461, 14.272], [-3.082, -1.745, 14.326], [-1.548, 0.871, 14.293], [-4.622, 6.195, 14.312], [-7.651, -0.866, 12.125], [-6.136, 1.773, 12.143], [-4.61, 4.419, 12.127], [-6.079, -3.527, 12.096], [-4.58, -0.857, 12.126], [-3.084, 1.764, 12.128], [-9.197, -3.526, 12.105], [-9.173, 1.728, 12.123], [-7.624, 4.434, 12.124], [-1.541, -0.894, 12.119], [-7.64, -6.254, 12.103], [-10.718, -0.901, 12.117], [-9.184, -1.767, 9.931], [-7.653, 0.884, 9.931], [-6.122, 3.535, 9.931], [-7.653, -4.418, 9.931], [-6.122, -1.767, 9.931], [-4.592, 0.884, 9.931], [-3.061, 3.535, 9.931], [-10.714, 0.884, 9.931], [-4.592, -4.418, 9.931], [-3.061, -1.767, 9.931], [-1.531, 0.884, 9.931], [-4.592, 6.186, 9.931], [-9.183, 0.0, 8.8], [-7.653, 2.651, 8.8], [-6.122, 5.302, 8.8], [-7.653, -2.651, 8.8], [-6.122, 0.0, 8.8], [-4.592, 2.651, 8.8], [-10.714, -2.651, 8.8], [-6.122, -5.302, 8.8], [-4.592, -2.651, 8.8], [-3.061, 0.0, 8.8], [-9.183, -5.302, 8.8], [-7.653, -7.953, 8.8], [-7.652, -0.883, 7.637], [-6.122, 1.768, 7.637], [-4.591, 4.419, 7.637], [-6.122, -3.534, 7.637], [-4.591, -0.883, 7.637], [-3.061, 1.768, 7.637], [-9.183, -3.534, 7.637], [-9.183, 1.768, 7.637], [-7.652, 4.419, 7.637], [-1.53, -0.883, 7.637], [-7.652, -6.185, 7.637], [-10.714, -0.883, 7.637], [-9.184, -1.767, 5.5], [-7.654, 0.884, 5.5], [-6.123, 3.535, 5.5], [-7.654, -4.418, 5.5], [-6.123, -1.767, 5.5], [-4.593, 0.884, 5.5], [-3.062, 3.535, 5.5], [-10.715, 0.884, 5.5], [-4.593, -4.418, 5.5], [-3.062, -1.767, 5.5], [-1.532, 0.884, 5.5], [-4.593, 6.186, 5.5], [-12.666, -1.485, 19.001], [-7.934, 5.881, 18.992], [-7.549, 2.93, 19.003], [-10.535, 2.297, 18.947], [-13.403, 1.359, 18.971], [-16.262, 0.708, 18.987], [-10.966, 5.196, 18.934], [-13.94, 4.34, 19.003], [-12.24, -4.453, 19.017], [-11.478, 8.038, 18.985], [-9.738, -0.582, 19.004], [-13.94, -3.267, 18.706], [-9.229, 3.794, 18.04], [-8.737, 1.2, 18.904], [-11.564, 0.415, 18.682], [-14.429, -0.4, 18.884], [-9.714, 6.884, 18.869], [-12.211, 3.462, 17.952], [-15.077, 2.47, 18.838], [-5.8, 1.828, 18.895], [-12.65, 6.258, 18.821], [-11.006, -2.539, 18.686], [-11.027, -2.509, 21.04], [-13.954, -3.248, 21.009], [-5.758, 1.828, 21.04], [-8.686, 1.159, 21.01], [-11.574, 0.412, 21.002], [-14.478, -0.361, 21.03], [-9.234, 4.014, 21.141], [-12.121, 3.287, 21.142], [-15.048, 2.538, 21.014], [-9.76, 6.862, 21.013], [-12.679, 6.173, 20.998], [-12.747, -1.43, 21.055], [-8.019, 5.815, 21.051], [-7.493, 2.925, 21.048], [-10.415, 2.21, 21.042], [-13.328, 1.452, 21.039], [-16.248, 0.734, 21.049], [-10.952, 5.101, 21.017], [-13.864, 4.354, 21.001], [-12.207, -4.329, 21.044], [-11.516, 7.988, 21.041], [-9.836, -0.687, 21.032], [-12.764, -1.422, 23.164], [-8.033, 5.808, 23.164], [-7.476, 2.916, 23.164], [-10.398, 2.193, 23.164], [-13.32, 1.47, 23.164], [-16.242, 0.747, 23.164], [-10.955, 5.085, 23.164], [-13.877, 4.362, 23.164], [-12.207, -4.314, 23.164], [-11.511, 7.978, 23.164], [-9.842, -0.699, 23.164], [-13.946, -3.229, 23.164], [-9.215, 4.001, 23.164], [-8.659, 1.109, 23.164], [-11.581, 0.386, 23.164], [-14.503, -0.337, 23.164], [-9.772, 6.893, 23.164], [-12.138, 3.278, 23.164], [-15.06, 2.555, 23.164], [-5.737, 1.832, 23.164], [-12.694, 6.17, 23.164], [-11.024, -2.506, 23.164], [-11.024, -2.506, 25.276], [-13.946, -3.229, 25.276], [-5.737, 1.832, 25.276], [-8.659, 1.109, 25.276], [-11.581, 0.386, 25.276], [-14.503, -0.337, 25.276], [-9.216, 4.001, 25.276], [-12.138, 3.278, 25.276], [-15.06, 2.555, 25.276], [-9.772, 6.893, 25.276], [-12.694, 6.17, 25.276], [-12.764, -1.422, 25.276], [-8.033, 5.808, 25.276], [-7.476, 2.916, 25.276], [-10.398, 2.193, 25.276], [-13.32, 1.47, 25.276], [-16.242, 0.747, 25.276], [-10.955, 5.085, 25.276], [-13.877, 4.362, 25.276], [-12.207, -4.314, 25.276], [-11.511, 7.978, 25.276], [-9.842, -0.699, 25.276]]}, "notes_on_the_results": {"warnings": ["The first layer has been pulled out of shape. For 2 of its 11 N, the nearest atom of the film's other layers is 3.11 to 3.20 Å away, against 2.11 Å as it was laid. Parting the film just behind that layer wasn't calculated."]}, "run_times": ["search of a film's placings with PET-MAD (184 atoms): 156 s on 16 vCPUs (AMD EPYC).", "r²SCAN+rVV10 relaxation of a slab, 5 runs (88 to 184 atoms): 35 to 748 s each on 16 vCPUs (AMD EPYC, Intel Xeon)."]}